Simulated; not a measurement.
{"formula": "ZrAs2", "space_group": "Pnma", "property": "Seebeck coefficient against doping and temperature", "of": {"carriers": "electrons"}, "method": {"name": "Boltzmann equation at a constant relaxation time, on r²SCAN's bands with spin–orbit coupling", "program": "The DFT code and BoltzTraP2 26.3.1", "known_error": "In our tests on six undoped semimetals at 300 K, it had the wrong sign in four, and missed the measured coefficients by 9 to 177 μV/K. In later tests with the DFT code on ScAs and WSi₂, whose bands overlap by over 1 eV, it had the right signs, and missed their small coefficients by up to 7 μV/K. Our only test on a doped crystal whose bands overlap by over 0.1 eV in r²SCAN was Cu₃SbSe₄, which is really a semiconductor, and there it missed measured coefficients by up to 340 μV/K. Our checks add no k-points between the lines that a note describes, so a value can occasionally be off by several times what they show, above all where many bands cross near an edge, as in a supercell."}, "notes": ["Each mass is that of one parabolic band with as many electrons and the same conductivity or Seebeck coefficient. Those are of the electrons alone, and count the undoped crystal's own among them.", "The values without an axis are for grains of all orientations side by side.", "While one sign of carrier conducts, the coefficient depends on how the relaxation time changes with energy, and not on its length. The second set of values has scattering in proportion to the density of states, which in doped crystals missed measurements by more, nearly always falling short, and sometimes had the wrong sign. Among undoped semimetals it had the measured sign in CoSi, NbP, NbAs, TaAs and ScAs, but on r²SCAN's bands not in Fe₂VAl.", "Doping only moves the Fermi level in the static crystal's bands, which is crude at 10²¹ per cm³. Phonon drag and polarons are left out, and whether the crystal can be so doped or so heated isn't calculated."], "caution": "Some of these results are doubtful; see the notes after them.", "values": {"net_doping_per_cm3": [1e+18, 1e+19, 1e+20, 1e+21], "seebeck_coefficient_microvolt_per_K": {"300 K": [-13, -13, -15, -15], "600 K": [-14, -14, -17, -29], "900 K": [-11, -12, -16, -38]}, "seebeck_coefficient_with_scattering_by_density_of_states_microvolt_per_K": {"300 K": [6, 6, 6, -1], "600 K": [11, 11, 10, 3], "900 K": [17, 17, 16, 7]}, "seebeck_coefficient_by_axis_microvolt_per_K": {"a": {"300 K": [-32, -32, -30, -14], "600 K": [-46, -46, -45, -28], "900 K": [-46, -46, -47, -41]}, "b": {"300 K": [10, 10, 6, -12], "600 K": [20, 19, 15, -25], "900 K": [22, 22, 17, -28]}, "c": {"300 K": [null, null, null, null], "600 K": [-14, -15, -20, null], "900 K": [-14, -14, -20, -53]}}, "conductivity_over_relaxation_time_1e18_per_ohm_m_s": {"300 K": [65, 65, 67, 88], "600 K": [69, 69, 70, 87], "900 K": [74, 74, 75, 89]}, "conductivity_over_relaxation_time_by_axis_1e18_per_ohm_m_s": {"a": {"300 K": [89, 90, 95, 140], "600 K": [90, 90, 94, 130], "900 K": [93, 93, 96, 130]}, "b": {"300 K": [78, 78, 77, 85], "600 K": [87, 87, 85, 89], "900 K": [97, 97, 96, 98]}, "c": {"300 K": [27, 27, 28, 39], "600 K": [29, 29, 30, 40], "900 K": [33, 33, 33, 42]}}, "undoped_seebeck_coefficient_microvolt_per_K": {"300 K": -13, "600 K": -14, "900 K": -11}, "undoped_seebeck_coefficient_with_scattering_by_density_of_states_microvolt_per_K": {"300 K": 6, "600 K": 11, "900 K": 17}, "undoped_seebeck_coefficient_by_axis_microvolt_per_K": {"a": {"300 K": -32, "600 K": -46, "900 K": -46}, "b": {"300 K": 11, "600 K": 20, "900 K": 22}, "c": {"300 K": null, "600 K": -14, "900 K": -13}}, "undoped_conductivity_over_relaxation_time_1e18_per_ohm_m_s": {"300 K": 65, "600 K": 69, "900 K": 74}, "undoped_conductivity_over_relaxation_time_by_axis_1e18_per_ohm_m_s": {"a": {"300 K": 89, "600 K": 90, "900 K": 93}, "b": {"300 K": 78, "600 K": 87, "900 K": 97}, "c": {"300 K": 27, "600 K": 29, "900 K": 33}}, "undoped_carriers_of_each_sign_per_cm3": {"300 K": 3.2e+20, "600 K": 3.8e+20, "900 K": 4.7e+20}, "fermi_level_above_the_conduction_band_bottom_eV": {"300 K": [0.13, 0.13, 0.15, 0.27], "600 K": [0.12, 0.13, 0.14, 0.26], "900 K": [0.12, 0.12, 0.13, 0.25]}, "conductivity_mass_in_electron_masses": {"300 K": [0.33, 0.33, 0.34, 0.44], "600 K": [0.37, 0.37, 0.38, 0.47], "900 K": [0.43, 0.43, 0.43, 0.51]}, "seebeck_mass_in_electron_masses": {"300 K": [1.3, 1.3, 1.3, 1.2], "600 K": [1.3, 1.3, 1.3, 1.2], "900 K": [1.3, 1.3, 1.3, 1.3]}, "highest_power_factor_over_relaxation_time_1e10_W_per_m_K2_s": {"300 K": 2.2, "600 K": 7.4, "900 K": 13}, "doping_at_that_power_factor_per_cm3": {"300 K": 6e+20, "600 K": 1e+21, "900 K": 1e+21}, "seebeck_coefficient_at_that_power_factor_microvolt_per_K": {"300 K": -16, "600 K": -29, "900 K": -38}, "overlap_of_these_bands_eV": 0.39}, "structure": {"cell": {"a": 6.831, "b": 3.714, "c": 9.087}, "sites": [["Zr", "4c", 0.225, 0.25, 0.1612], ["As", "4c", 0.0844, 0.25, 0.8514], ["As", "4c", 0.1179, 0.25, 0.458]], "relaxed_in": "r²SCAN", "starting_structure": "a measured one from the Crystallography Open Database"}, "ground_state": {"method": "r²SCAN", "program": "dft", "energy_above_hull_meV_per_atom": 0, "magnetic_order": "none"}, "notes_on_the_results": {"notes": ["The undoped crystal's own electrons and holes change the coefficient by 10 μV/K or more up to 10²¹ per cm³ at 300 K, up to 10²¹ at 600 K and up to 10²¹ at 900 K, and the second set's often at heavier doping and lower temperature too. Those values hang on the overlap, and on giving electrons and holes the same relaxation time. r²SCAN can close a real gap. HSE06 gives these bands no gap.", "The bands have an overlap of 0.39 eV, against an overlap of 0.38 eV without spin–orbit coupling. A narrow gap or an overlap can change much with the method, and these results with it.", "Within 0.3 eV of their bottom, the conduction bands have minima at Γ (one valley), at a point near k = (0, 0.09, 0.33) (4 valleys), at a point near k = (0, 0.25, 0.15) (2 valleys, 0.02 eV higher), at a point near k = (0.47, 0, 0.42) (2 valleys, 0.08 eV higher) and further off at other points. Here k is in the reciprocal axes of the conventional cell. Valleys with a barrier of under 15 meV between them count as one. Where two bands cross, the interpolation can make the crossing look like a valley.", "The sums count the calculated bands' states within 1.2 eV of the band edges, with BoltzTraP2's limit on the Fermi function's argument (fd._FD_XMAX) set to 60. For the second set, our script finds the mean squared velocity at each energy in bins of 0.005 meV, on up to eight randomly shifted k-meshes.", "BoltzTraP2 interpolated the bands from 1,455 k-points that symmetry leaves distinct, and misses further points near the edges by about 4 meV. The crystal's lattice planes lie up to 9.1 Å apart, so each k-point near a band edge was put on a line of 12 across the zone, at right angles to those planes. As a check, the sums were repeated with lines of half as many, and with a Fourier series that is smoother from one line to the next, and on a coarser mesh of the interpolated bands, each time with other random shifts. That changes the given tables of Seebeck coefficients and conductivities by 5% or less, with a coefficient's size taken as at least 86 μV/K and at most 500. Any that it changes by over 5%, or doesn't give, is null, as is an axis's coefficient wherever its conductivity is. So is any mass or power factor that rests on one, or itself changes by over 10%, or whose best doping isn't settled.", "If the real crystal has a gap, even HSE06 may leave it too narrow or closed, since the structure was relaxed without one, which can move the bonds that set it.", "The undoped values hang on the overlap, and the coefficient above all on the assumption that electrons and holes have the same relaxation time. At 300, 600 and 900 K the two sets disagree even in its sign, so the bands alone don't settle it.", "The highest power factor is sought among the dopings of 10¹⁷ to 10²¹ per cm³ that give the coefficient the carriers' own sign, and leave the Fermi level within 0.5 eV of the overlap. At 600 and 900 K it is still rising at one of those limits. At 300, 600 and 900 K its coefficient is under 100 μV/K in size, so the carriers' own conduction of heat would leave a poor thermoelectric.", "The remaining notes are on the crystal's structure and ground state.", "Learned potentials relaxed some other structures of this formula and put them higher, and DFT didn't calculate them, so one may still be lower."]}, "run_times": {"this_property": ["r²SCAN+SOC single point with band energies, 10 runs (12 atoms, 240 k-points): from 43 s (bands at 40 k-points) to 4.2 min (bands at 195 k-points) on 16 vCPUs, summing to 18 min.", "BoltzTraP2, band interpolation and Boltzmann transport, 4 runs (12 atoms, 14 bands): from 52 s to 2.1 min (both of those: 1,455 irreducible k-points) on 4 vCPUs (Intel Xeon), summing to 5.3 min.", "BoltzTraP2, band interpolation and search for valleys (12 atoms, 14 bands, 680 irreducible k-points): 15 s on 4 vCPUs (Intel Xeon).", "Together these used 5.3 vCPU-hours."]}}